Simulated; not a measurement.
{"formula": "K2Sc2Sb2S", "space_group": "I4/mmm", "property": "plasma frequency and Fermi velocity", "method": {"name": "r²SCAN+rVV10", "program": "The DFT code and BoltzTraP2 26.3.1", "known_error": "In our tests on 28 metals, its plasma frequencies missed the measured ones by 13% in the median and were mostly too high, most of all in the magnets Fe and FeSn, at 1.7 and 2.6 times the measured."}, "notes": ["BoltzTraP2 interpolated the bands from 108 irreducible k-points. The sums over the Fermi surface are at 300 K, without spin–orbit coupling. The plasma frequency is Drude's, unscreened. All electrons are taken to have one mean free path λ, which isn't calculated. Correlations that make electrons heavier are left out."], "caution": "Some of these results are doubtful; see the notes after them.", "structure": {"cell": {"a": 4.899, "c": 17.511}, "sites": [["K", "4e", 0, 0, 0.181], ["Sc", "4c", 0, 0.5, 0], ["Sb", "4e", 0, 0, 0.3905], ["S", "2a", 0, 0, 0]], "relaxed_in": "r²SCAN+rVV10", "starting_structure": "a calculated one from the Alexandria database"}, "values": {"plasma_frequency_eV": 1.44, "rms_fermi_velocity_1e5_m_per_s": 3.68, "resistivity_times_mean_free_path_1e-16_ohm_m2": 91.0, "lowest_plasma_frequency_eV": 1.29, "highest_plasma_frequency_eV": 1.51, "resistivity_times_mean_free_path_along_best_axis_1e-16_ohm_m2": 87.2, "resistivity_times_mean_free_path_along_worst_axis_1e-16_ohm_m2": 99.9}, "ground_state": {"method": "r²SCAN+rVV10", "program": "dft", "energy_above_hull_meV_per_atom": 0, "magnetic_order": "none"}, "notes_on_the_results": {"notes": ["The plasma frequency is 1.51 eV in the ab plane and 1.29 along c, with a root mean square of 1.44. On their own k-mesh, these sums have 0.18 states per eV and atom at the Fermi level.", "The resistivity times λ is 87.2 × 10⁻¹⁶ Ω m² in the ab plane and 99.9 along c, with a harmonic mean of 91.0.", "In this method it has few carriers, whose number rests on a slight overlap of the bands, so these figures are only rough."]}, "run_times": {"this_property": ["r²SCAN+rVV10 single point with band energies (7 atoms, 243 k-points, bands at 46 k-points): 16 s on 4 vCPUs (Intel Xeon).", "r²SCAN+rVV10 single point with band energies, 2 runs (7 atoms, 243 k-points): 6 s (bands at 108 k-points) and 8 s (bands at 320 k-points) on 16 vCPUs (AMD EPYC).", "BoltzTraP2, band interpolation and Boltzmann transport, 2 runs (7 atoms, 3 bands): 3 s (46 irreducible k-points) and 3 s (108 irreducible k-points) on 4 vCPUs (AMD EPYC).", "Together these used 5.2 vCPU-minutes."]}}